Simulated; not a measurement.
{"formula": "Mg3AuZn2", "space_group": "P4/mmm", "property": "Bader charges", "method": {"name": "r²SCAN, with Bader's analysis of the density", "program": "our DFT code", "known_error": "In our tests on over 100 crystals, our DFT code's and VASP's mean charges of an element differed by 0.01 e in the median, and by about 0.3 e at most, in perchlorates, where our DFT code's match a calculation with all the electrons."}, "notes": ["A Bader charge is not an oxidation state: in a salt it's usually smaller, and in an alloy it also counts how the atoms share the space.", "Our own script averages the atoms' charges, and gives any maximum of the density on a bond between two like atoms of a non-metal or metalloid to those atoms.", "Electrons between the atoms, as in an electride, count as an atom's unless the density has a maximum there.", "The values leave out spin–orbit coupling."], "values": {"mean_charges_e": {"Mg": 1.57, "Au": -1.91, "Zn": -1.4}, "mean_basin_volumes_Å3": {"Mg": 6.1, "Au": 31.1, "Zn": 27.5}}, "structure": {"cell": {"a": 3.341, "c": 9.355}, "sites": [["Mg", "1a", 0, 0, 0], ["Mg", "2g", 0, 0, 0.3364], ["Au", "1d", 0.5, 0.5, 0.5], ["Zn", "2h", 0.5, 0.5, 0.167]], "relaxed_in": "r²SCAN", "starting_structure": "a calculated one from the Alexandria database"}, "ground_state": {"method": "r²SCAN", "program": "our DFT code", "energy_above_hull_meV_per_atom": 81, "magnetic_order": "none"}, "run_times": {"this_property": ["Our DFT code, r²SCAN single point with Bader charges (6 atoms, 864 k-points): 14 s on 4 vCPUs (AMD EPYC)."]}}